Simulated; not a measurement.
{"material": "amorphous SiO₂/largely crystalline HfO₂ with an oxide layer of 75% Ca and 25% Nb", "family": "dipole layers between amorphous silica and largely crystalline hafnia", "design": {"dopant": "Nb", "codopant": "Ca", "share": 75}, "added_cations_1e14_per_cm2": {"Ca": 5.44, "Nb": 1.81}, "method": "Learned potentials made this structure. NEP89 quenched the two films, and PET-MAD relaxed them, and then, with every mass set to 25 u, melted the middle of the stack at 5000 K, held it at 3200 K for 4.5 ps, cooled it to 1400 K in 9 ps and then to 100 K, and relaxed it. r²SCAN at 500 eV (PAW, Γ point, dipole correction) then relaxed it for up to 12 steps, towards 0.12 eV/Å. Atoms tagged 0 stayed where the potentials put them, and those tagged 2 moved as one body. The undoped stacks' and crystalline oxides' values were calculated beforehand in the DFT code, with the same PAW files. A threshold shift is the vacuum step of a blank, which is the same stack with a layer of HfO₂, less this stack's.", "check_against_measurements": "This method missed its check: for six elements, differences between mean shifts were 0.32 V off, where 0.25 was allowed and predicting no change gives 0.44. That supports a large change's direction, and not its size. The other quantities are unchecked. No measured shift was compared for Ca. No measured shift was compared for Nb.", "limits": "There is no silicon channel, gate metal or fixed charge, and the layer was put at the interface by hand. The potentials have no explicit long-range electrostatics. PET-MAD's energies favour large dipoles more than r²SCAN's do, so it probably exaggerates differences between layers. The slab's free faces can set its gap. The melt's height is fixed by an assumed volume for each oxide, which the added thickness mostly repeats.", "note": "This is one small glass. Its step scatters from glass to glass by 0.6 to 1.2 V, depending on the layer, so only the mean of many is a prediction. A state's shares are as the DFT code divides it among the atoms, and another division would give other shares.", "zero_of_the_shifts": "The blank only adds HfO₂ to HfO₂, which should shift nothing, yet its vacuum step lies 0.26 ± 0.05 V from that of the stack with no layer, for an unknown cause. So the zero of these shifts is unsure by about that much, and those from the blank were mostly more negative than the measured ones.", "threshold_shift_of_all_cells_V": {"mean": -0.777, "standard_error": 0.077, "cells": 128, "mean_from_the_stack_with_no_layer": -0.513}, "r2SCAN": {"vacuum_step_hafnia_less_silica_eV": -1.75, "slab_gap_eV": 2.766, "highest_filled_state_shares": {"Si": 0.04, "O": 0.94, "Hf": 0.0, "Ca": 0.02, "Nb": 0.0}, "lowest_empty_state_shares": {"Si": 0.01, "O": 0.33, "Hf": 0.03, "Ca": 0.01, "Nb": 0.63}, "threshold_shift_V": 0.788, "largest_force_left_eV_per_angstrom": 0.118, "dopants": {"Ca": {"effective_coordination_number": 4.79, "oxygen_bond_angstrom": 2.307, "share_of_its_oxygens_on_Si": 0.44, "share_of_its_oxygens_on_Hf": 0.56}, "Nb": {"effective_coordination_number": 3.8, "oxygen_bond_angstrom": 1.851, "share_of_its_oxygens_on_Si": 0.14, "share_of_its_oxygens_on_Hf": 0.43}}, "Si_O_Si_bridges": 42, "oxygens_on_one_Si": 12, "O_O_bonds": 0}, "structure_from_the_learned_potentials": {"cell_angstrom": [10.5, 10.5, 29.0], "elements": "Si O Si O O Si Si O Si O O O O Si O Si O O O O Si O Si O O Si Si Si O O O O Si O O Si O O O Si O O O Si O Si O O O O O O O Si Si O O O O O O O Si Si Si O Si O O Si O O Hf Hf Hf Hf Hf O O O Hf Hf O Hf Hf O O O O O O Hf O O O O O O Hf Hf O Hf O O O O O O Hf O O O Hf O Hf O Hf Hf O O O O O Hf O Hf O O O O O Hf Hf O Hf Hf O O O O O O O O O Ca O O O Ca O O Nb O O O Ca Nb Ca Ca Ca O O", "tags": "1111001010010000000001011110000101010010101000101011001100011111111100112221222221112211211212121111121211121212221211212212121212211221211121221111111111111111111", "positions_angstrom": [[7.005, 4.739, 9.134], [0.708, 2.394, 14.447], [3.345, 0.86, 10.777], [10.274, 0.132, 10.313], [0.617, 8.298, 5.792], [5.634, 7.336, 8.473], [7.272, 4.219, 14.103], [6.863, 6.361, 8.922], [9.872, 8.826, 12.946], [8.092, 10.269, 7.868], [0.619, 5.64, 5.928], [4.991, 7.99, 9.821], [3.835, 1.949, 5.302], [0.667, 4.243, 6.758], [4.625, 6.351, 7.647], [8.202, 0.136, 6.274], [4.425, 3.103, 7.543], [7.179, 9.641, 5.462], [0.771, 4.534, 8.356], [8.822, 2.155, 8.503], [4.677, 1.736, 8.382], [5.713, 4.196, 9.828], [8.435, 2.931, 7.136], [1.348, 8.524, 10.298], [7.573, 5.803, 14.494], [5.941, 9.568, 16.621], [9.171, 0.751, 11.306], [1.352, 7.004, 6.388], [7.817, 1.752, 6.151], [5.42, 7.312, 5.3], [9.778, 3.491, 6.436], [10.395, 6.198, 10.028], [3.579, 0.453, 5.945], [9.302, 2.329, 11.669], [2.006, 3.444, 6.325], [4.818, 8.666, 11.297], [9.753, 10.49, 5.794], [1.272, 7.04, 8.021], [4.521, 9.699, 17.411], [5.799, 8.831, 5.867], [4.447, 10.264, 11.109], [2.869, 7.014, 5.839], [2.735, 1.564, 12.128], [7.788, 0.97, 8.917], [6.238, 1.427, 8.706], [0.658, 9.84, 6.29], [8.295, 4.359, 10.105], [2.009, 0.063, 5.735], [3.415, 8.07, 11.969], [0.725, 9.852, 7.899], [7.799, 0.569, 10.479], [9.426, 7.626, 11.93], [3.978, 0.544, 7.523], [3.627, 3.347, 6.148], [1.839, 8.083, 11.791], [2.212, 0.357, 9.784], [5.976, 8.555, 7.46], [4.214, 4.76, 5.549], [7.401, 4.099, 7.659], [2.885, 4.19, 13.155], [0.986, 9.07, 12.82], [3.998, 2.033, 9.862], [8.62, 3.836, 11.578], [1.227, 5.873, 9.145], [10.268, 6.271, 11.598], [8.438, 3.226, 14.619], [0.967, 9.9, 9.498], [2.524, 5.675, 10.001], [4.566, 9.791, 5.384], [4.319, 6.324, 6.044], [9.718, 4.888, 12.232], [7.274, 3.964, 12.489], [6.897, 4.381, 22.168], [9.485, 2.628, 23.266], [4.234, 9.63, 23.259], [2.632, 4.384, 18.067], [9.487, 9.627, 23.264], [8.338, 0.881, 23.692], [5.488, 6.129, 21.683], [2.766, 6.13, 21.879], [1.651, 4.381, 22.17], [5.108, 6.097, 19.487], [1.21, 4.328, 19.911], [0.265, 2.452, 19.54], [9.484, 6.126, 23.266], [5.528, 4.384, 23.643], [1.564, 7.846, 20.071], [3.92, 2.782, 17.791], [0.278, 7.883, 23.632], [3.936, 4.381, 19.763], [6.7, 0.914, 20.004], [1.651, 7.881, 22.163], [6.568, 2.661, 17.942], [8.336, 4.381, 23.694], [9.251, 8.354, 14.346], [0.277, 4.376, 23.64], [6.645, 7.88, 20.065], [1.523, 0.933, 20.01], [9.175, 6.541, 15.393], [9.892, 2.969, 15.955], [4.191, 0.806, 19.568], [6.9, 7.876, 22.164], [4.047, 5.82, 17.683], [2.764, 2.633, 21.882], [6.966, 9.609, 18.023], [9.616, 0.544, 19.283], [6.61, 6.115, 17.95], [0.239, 2.623, 21.684], [5.106, 2.623, 19.524], [8.018, 6.127, 21.872], [4.212, 7.919, 19.44], [5.485, 2.639, 21.683], [6.901, 0.881, 22.164], [2.764, 9.631, 21.871], [0.566, 9.61, 19.504], [5.527, 0.882, 23.631], [7.974, 1.095, 18.365], [5.268, 9.628, 19.557], [8.338, 7.874, 23.692], [2.506, 4.268, 15.803], [8.013, 2.632, 21.878], [3.087, 7.884, 23.689], [8.911, 5.803, 19.204], [4.234, 2.632, 23.269], [8.882, 2.92, 19.092], [1.648, 0.88, 22.165], [0.993, 2.816, 17.667], [3.087, 0.879, 23.69], [1.349, 6.032, 17.894], [0.236, 9.632, 21.679], [5.528, 7.881, 23.635], [8.008, 7.619, 18.582], [7.774, 4.406, 18.328], [3.087, 4.384, 23.7], [4.236, 6.131, 23.268], [0.332, 6.304, 19.563], [5.487, 9.626, 21.676], [6.17, 8.226, 15.796], [6.525, 4.384, 19.986], [8.956, 7.677, 16.889], [0.243, 6.126, 21.686], [5.824, 4.029, 14.784], [0.278, 0.876, 23.638], [8.01, 9.628, 21.882], [6.0, 8.516, 12.315], [2.834, 7.815, 17.56], [0.428, 5.847, 14.803], [9.054, 4.697, 16.688], [1.474, 9.571, 17.802], [3.876, 4.268, 10.8], [1.271, 6.593, 12.277], [6.341, 0.313, 15.702], [2.424, 2.411, 13.828], [8.99, 1.462, 16.681], [9.64, 8.154, 19.516], [9.094, 10.257, 12.622], [5.434, 6.136, 15.791], [2.226, 5.514, 14.492], [5.351, 2.292, 16.0], [7.062, 9.362, 13.95], [2.758, 0.858, 17.657], [3.282, 6.855, 15.043], [3.398, 1.56, 15.057]]}, "structure_after_r2SCAN": {"cell_angstrom": [10.5, 10.5, 29.0], "elements": "Si O Si O O Si Si O Si O O O O Si O Si O O O O Si O Si O O Si Si Si O O O O Si O O Si O O O Si O O O Si O Si O O O O O O O Si Si O O O O O O O Si Si Si O Si O O Si O O Hf Hf Hf Hf Hf O O O Hf Hf O Hf Hf O O O O O O Hf O O O O O O Hf Hf O Hf O O O O O O Hf O O O Hf O Hf O Hf Hf O O O O O Hf O Hf O O O O O Hf Hf O Hf Hf O O O O O O O O O Ca O O O Ca O O Nb O O O Ca Nb Ca Ca Ca O O", "tags": "1111001010010000000001011110000101010010101000101011001100011111111100112221222221112211211212121111121211121212221211212212121212211221211121221111111111111111111", "positions_angstrom": [[7.004, 4.742, 9.126], [0.738, 2.437, 14.438], [3.38, 0.843, 10.779], [10.335, 0.215, 10.306], [0.617, 8.298, 5.792], [5.634, 7.336, 8.473], [7.278, 4.278, 14.087], [6.863, 6.361, 8.922], [9.9, 8.856, 12.937], [8.092, 10.269, 7.868], [0.619, 5.64, 5.928], [5.007, 7.999, 9.821], [3.835, 1.949, 5.302], [0.667, 4.243, 6.758], [4.625, 6.351, 7.647], [8.202, 0.136, 6.274], [4.425, 3.103, 7.543], [7.179, 9.641, 5.462], [0.771, 4.534, 8.356], [8.822, 2.155, 8.503], [4.677, 1.736, 8.382], [5.715, 4.188, 9.817], [8.435, 2.931, 7.136], [1.295, 8.515, 10.296], [7.587, 5.862, 14.464], [5.972, 9.642, 16.607], [9.203, 0.785, 11.292], [1.352, 7.004, 6.388], [7.817, 1.752, 6.151], [5.42, 7.312, 5.3], [9.778, 3.491, 6.436], [10.394, 6.19, 10.03], [3.579, 0.453, 5.945], [9.29, 2.361, 11.668], [2.006, 3.444, 6.325], [4.833, 8.662, 11.297], [9.753, 10.49, 5.794], [1.272, 7.04, 8.021], [4.558, 9.791, 17.403], [5.799, 8.831, 5.867], [4.506, 10.275, 11.127], [2.869, 7.014, 5.839], [2.752, 1.547, 12.12], [7.788, 0.97, 8.917], [6.238, 1.427, 8.706], [0.658, 9.84, 6.29], [8.292, 4.375, 10.097], [2.009, 0.063, 5.735], [3.412, 8.085, 11.936], [0.725, 9.852, 7.899], [7.834, 0.561, 10.474], [9.449, 7.662, 11.918], [3.978, 0.544, 7.523], [3.627, 3.347, 6.148], [1.836, 8.086, 11.77], [2.285, 0.28, 9.78], [5.976, 8.555, 7.46], [4.214, 4.76, 5.549], [7.401, 4.099, 7.659], [2.91, 4.196, 13.145], [1.016, 9.081, 12.821], [4.004, 2.029, 9.863], [8.609, 3.865, 11.572], [1.222, 5.874, 9.142], [10.267, 6.29, 11.596], [8.457, 3.303, 14.614], [0.981, 9.906, 9.492], [2.514, 5.687, 10.007], [4.566, 9.791, 5.384], [4.319, 6.324, 6.044], [9.696, 4.921, 12.238], [7.262, 3.993, 12.481], [6.928, 4.453, 22.153], [9.515, 2.7, 23.252], [4.265, 9.702, 23.244], [2.656, 4.457, 18.058], [9.517, 9.7, 23.249], [8.368, 0.954, 23.677], [5.519, 6.201, 21.669], [2.797, 6.202, 21.864], [1.681, 4.453, 22.156], [5.14, 6.164, 19.472], [1.246, 4.398, 19.899], [0.289, 2.522, 19.53], [9.514, 6.199, 23.251], [5.559, 4.456, 23.628], [1.593, 7.918, 20.058], [3.95, 2.854, 17.786], [0.308, 7.955, 23.618], [3.968, 4.457, 19.758], [6.746, 0.975, 19.986], [1.681, 7.954, 22.148], [6.6, 2.731, 17.924], [8.367, 4.453, 23.68], [9.279, 8.387, 14.335], [0.308, 4.448, 23.626], [6.689, 7.966, 20.047], [1.555, 1.007, 19.993], [9.196, 6.57, 15.376], [9.922, 3.024, 15.93], [4.239, 0.884, 19.561], [6.93, 7.948, 22.15], [4.071, 5.894, 17.674], [2.794, 2.705, 21.868], [7.002, 9.68, 17.992], [9.66, 0.621, 19.249], [6.637, 6.17, 17.937], [0.27, 2.695, 21.67], [5.143, 2.699, 19.511], [8.049, 6.199, 21.858], [4.259, 7.99, 19.419], [5.515, 2.711, 21.668], [6.931, 0.953, 22.15], [2.794, 9.704, 21.856], [0.598, 9.682, 19.491], [5.557, 0.954, 23.617], [8.01, 1.169, 18.349], [5.311, 9.702, 19.538], [8.368, 7.946, 23.677], [2.533, 4.326, 15.802], [8.044, 2.705, 21.863], [3.118, 7.957, 23.675], [8.94, 5.873, 19.191], [4.265, 2.704, 23.254], [8.903, 2.985, 19.099], [1.679, 0.953, 22.15], [1.01, 2.89, 17.655], [3.118, 0.951, 23.675], [1.374, 6.104, 17.886], [0.267, 9.704, 21.664], [5.559, 7.953, 23.621], [8.036, 7.678, 18.56], [7.811, 4.473, 18.313], [3.117, 4.456, 23.685], [4.266, 6.204, 23.254], [0.361, 6.379, 19.552], [5.517, 9.699, 21.661], [6.173, 8.288, 15.793], [6.562, 4.456, 19.975], [8.955, 7.716, 16.855], [0.274, 6.198, 21.671], [5.835, 4.089, 14.777], [0.308, 0.948, 23.624], [8.041, 9.7, 21.868], [5.994, 8.495, 12.338], [2.866, 7.887, 17.528], [0.454, 5.887, 14.808], [9.082, 4.75, 16.682], [1.512, 9.64, 17.8], [3.878, 4.269, 10.78], [1.27, 6.602, 12.274], [6.371, 0.375, 15.671], [2.448, 2.428, 13.801], [9.025, 1.527, 16.66], [9.682, 8.222, 19.461], [9.137, 10.289, 12.606], [5.453, 6.192, 15.772], [2.249, 5.549, 14.467], [5.373, 2.349, 15.992], [7.084, 9.379, 13.936], [2.78, 0.931, 17.645], [3.304, 6.885, 15.01], [3.426, 1.612, 15.046]]}, "run_times": ["melt and quench of 2 cells with the learned potential PET-MAD, 64 runs (163 atoms): 3,437 to 7,328 s each on 4 vCPUs (AMD EPYC).", "r²SCAN relaxation, 128 runs (163 atoms): 124 to 927 s each on 16 vCPUs (AMD EPYC, Intel Xeon).", "HSE06 single point, 4 runs (163 atoms): 582 to 1,084 s each on 16 vCPUs (AMD EPYC, Intel Xeon)."]}